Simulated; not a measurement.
{"formula": "Sr(OH)Cl·4H2O", "space_group": "P-1", "property": "spin–orbit splittings at the band edges", "method": {"name": "r²SCAN with spin–orbit coupling", "program": "dft", "known_error": "In our tests on 11 semiconductors with no atom heavier than tellurium, r²SCAN's split-off energies were typically 5% under the measured ones (in Carrier and Wei, arXiv:cond-mat/0403409), while its gaps are usually too narrow, and its spin splittings have had only one test against measurement (Sakano et al., arXiv:1205.3005)."}, "notes": ["The bands, and so the gap, were made self-consistent with spin–orbit coupling, with no atom moved.", "The crystal has an inversion, which with time reversal keeps every level twofold, so no band's spins are split.", "Coordinates of k are in the reciprocal axes of the conventional cell.", "The remaining notes are on the crystal's structure and ground state.", "The gap in r²SCAN+rVV10 is typically 20 to 30% too narrow, by our tests."], "structure": {"cell": {"a": 5.94, "b": 7.181, "c": 7.618, "alpha": 89.89, "beta": 72.02, "gamma": 88.76}, "sites": [["Sr", "2i", 0.1729, 0.4488, 0.2158], ["O", "2i", 0.1449, 0.6656, 0.9354], ["O", "2i", 0.1786, 0.669, 0.4989], ["O", "2i", 0.1943, 0.3123, 0.6844], ["O", "2i", 0.4611, 0.3272, 0.903], ["O", "2i", 0.4789, 0.2997, 0.351], ["H", "2i", 0.1123, 0.7931, 0.9797], ["H", "2i", 0.1179, 0.1914, 0.7033], ["H", "2i", 0.153, 0.7935, 0.4576], ["H", "2i", 0.2947, 0.674, 0.8275], ["H", "2i", 0.3053, 0.3112, 0.5523], ["H", "2i", 0.3152, 0.682, 0.5501], ["H", "2i", 0.365, 0.3193, 0.8169], ["H", "2i", 0.4626, 0.7952, 0.1031], ["H", "2i", 0.4549, 0.1701, 0.3283], ["Cl", "2i", 0.1633, 0.0084, 0.2125]], "relaxed_in": "r²SCAN+rVV10", "starting_structure": "a calculated one from the Materials Project"}, "values": {"r²SCAN_gap_without_the_coupling_eV": 5.4, "r²SCAN_gap_with_the_coupling_eV": 5.4, "valence_top_at": "near k = (0.46, 0.08, 0.17)", "conduction_bottom_at": "Γ", "valence_spin_splitting_meV": 0, "valence_spin_splitting_coefficient_α_eV_Å": 0, "conduction_spin_splitting_meV": 0, "conduction_spin_splitting_coefficient_α_eV_Å": 0}, "ground_state": {"method": "r²SCAN+rVV10", "program": "dft", "energy_above_hull_meV_per_atom": 0, "magnetic_order": "none"}, "notes_on_the_results": {"notes": ["Without the coupling, neither edge is a threefold level that lies clear of the other bands, so no split-off energy is given."]}, "run_times": {"this_property": ["r²SCAN single point, 2 runs (32 atoms): 5 s (36 k-points) and 13 s (144 k-points) on 16 vCPUs (AMD EPYC).", "r²SCAN single point with band energies, 2 runs (32 atoms, 36 k-points): 14 s (bands at 45 k-points) and 16 s (bands at 140 k-points) on 16 vCPUs (AMD EPYC).", "r²SCAN+SOC single point with band energies (32 atoms, 36 k-points, with a search for the band edges over many further k-points): 18 s on 16 vCPUs (AMD EPYC).", "Together these used 18 vCPU-minutes."]}}